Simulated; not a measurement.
{"material": "amorphous SiO₂", "defect": "Ce in place of Si", "method": "These results are calculated by density functional theory, in the hybrid HSE06 unless a key names another functional. The film is modelled by 6 periodic cells, with no surface, which were chosen from 12 for a low energy, a wide gap and few dangling bonds. First the learned potential PET-MAD-S 1.6 quenched them from the melt at about 80 K/ps, with springs to keep hot anions from pairing. r²SCAN then aged each by keeping whichever of over 100 local disturbances lowered it, and r²SCAN+rVV10 relaxed it to zero stress. Plain r²SCAN then relaxed its atoms once more. Each site is a random Si atom of a cell. The film only relaxes about the defect, and isn't melted or annealed with it, so an impurity that was there during growth may be bonded otherwise. Our plane-wave PAW DFT code relaxed each charge at fixed volume and spin, first in r²SCAN (500 eV) from distorted starts and from the neighbouring charges' structures, and then in HSE06 (450 eV) from the best of those, at the k-point (¼, ¼, ¼), with Γ too for the band edges. Spin–orbit coupling and zero-point motion are left out. Charged cells have Kumagai and Oba's correction, and vertical levels that of Gake et al., both in our own code, with the film's dielectric constants from perturbation theory in r²SCAN, at Γ in one to three of its cells.", "known_error": "In our tests, mostly on vacancies, H and main-group guests in oxides and nitrides, a site's thermodynamic level in HSE06 moved by 0.05 eV in VASP at the same structures (root mean square), by 0.2 in a cell four times as large, and by 0.2 with 60% more starts, which moved a mean of six sites by 0.1. Most hardly moved, and a few by 1 eV or more. Those starts moved HSE06's vertical levels by 0.4 eV, and formation energies in both HSE06 and r²SCAN by 0.2, apart from two sites in Si₃N₄. Where we compared them, HSE06's gaps of such cells lay from about 1.5 eV under measured ones (SiO₂ and AlN) to about 1 over (Nb₂O₅), so whether a level near an edge is in a real film's gap isn't settled.", "check_against_measurements": "In HSE06, eleven vertical levels in amorphous oxides were 0.9 eV from measured absorption, photoemission and detrapping energies (root mean square), which misses our bar of 0.6, though an absorption also has the attraction that these leave out. The error in a change was 1.2 eV, against 2.1 for predicting none. HSE06's thermodynamic levels in two silicate glasses failed against redox potentials in melts: under 80% of pairs were in order, and changes were worse than predicting none. A melt compensates each charge and these cells don't, and the errors follow the defect's charge, by about 1 eV for each unit.", "warnings": ["Some of these results are doubtful; see the notes after them."], "definitions": "A level is the Fermi level at which two relaxed charges are equal in energy, whatever barrier lies between them. A vertical level keeps the atoms of its first charge, and has no attraction between electron and hole. Each method's edges are its own highest filled and lowest empty levels of the same cell with nothing added. They can be tail states, and they and the film's own traps can lie on the miscoordinated atoms that a fast quench leaves. U is the level at which a charge gains an electron less that at which it loses one. It is given only at sites where every carrier is on or beside the defect, and the spin on the Ce changes in both steps with no bond between anions made or broken, so its mean needn't be the difference of the mean levels. A carrier counts as spread if under about half of it lies in a sphere of 15 atoms' volume. So small a cell can't hold a shallow, hydrogen-like state. A state with no unpaired electron is spin-restricted. Each method has its own state of each charge, which is the lowest that it found, except that one with a spread carrier has to be 0.7 eV lower to count, and one with a carrier trapped elsewhere 0.5 eV. Charges that weren't tried can be lower, as the film itself can trap further carriers. A bond is any contact within 0.45 Å of the covalent radii's sum that no third atom bridges at over 80°. Formation energies have the Fermi level at the method's own valence edge, and exchange atoms with fcc Ce and Si. They leave out what the glass itself gained, where undoing the defect shows a gain. If the Ce held all the change, its formal valence would be the charge plus 4.", "charges_tried": ["+1", "0", "−1"], "sites": 6, "levels": [{"charges": "+1/0", "above_valence_edge_in_hse06_ev": {"mean": 0.74, "standard_deviation": 0.44, "sites": 6}, "below_conduction_edge_in_hse06_ev": {"mean": 6.75, "standard_deviation": 0.45, "sites": 6}, "above_valence_edge_by_site_in_hse06_ev": [0.49, 0.35, 0.4, 0.7, 1.0, 1.49], "above_valence_edge_where_all_carriers_are_on_or_beside_the_defect_in_hse06_ev": {"mean": 0.59, "standard_deviation": 0.26, "sites": 5}, "above_valence_edge_in_r2scan_ev": {"mean": 0.07, "standard_deviation": 0.38, "sites": 6}, "notes_on_hse06": ["At 5 of the 6 sites the spin changes on the atoms beside the Ce, and hardly on the Ce itself.", "At 1 of the 6 sites a carrier lies mainly on the film's atoms beyond the defect's first neighbours at charge +1, in a trap that the film has anyway or that the defect made."]}, {"charges": "0/−1", "above_valence_edge_in_hse06_ev": {"mean": 4.59, "standard_deviation": 0.17, "sites": 6}, "below_conduction_edge_in_hse06_ev": {"mean": 2.91, "standard_deviation": 0.17, "sites": 6}, "above_valence_edge_by_site_in_hse06_ev": [4.81, 4.33, 4.47, 4.56, 4.7, 4.66], "above_valence_edge_in_r2scan_ev": {"mean": 4.08, "standard_deviation": 0.16, "sites": 6}}], "vertical_levels": [{"from_charge": "+1", "to_charge": "0", "above_valence_edge_in_hse06_ev": {"mean": 2.47, "standard_deviation": 0.42, "sites": 5}, "below_conduction_edge_in_hse06_ev": {"mean": 5.02, "standard_deviation": 0.45, "sites": 5}, "above_valence_edge_by_site_in_hse06_ev": [2.35, 2.11, 2.15, 2.62, 3.13, null], "notes_on_hse06": ["At 1 of the 6 sites there is no value, as a carrier lay away from the defect, the orbital nearest the gap wasn't the defect's, the changed state wasn't found on it, or a calculation failed. The mean leaves such sites out."]}, {"from_charge": "0", "to_charge": "+1", "above_valence_edge_in_hse06_ev": {"mean": -0.39, "standard_deviation": 0.09, "sites": 6}, "below_conduction_edge_in_hse06_ev": {"mean": 7.88, "standard_deviation": 0.1, "sites": 6}, "above_valence_edge_by_site_in_hse06_ev": [-0.36, -0.46, -0.44, -0.45, -0.23, -0.39], "notes_on_hse06": ["At all 6 sites it lies within the valence band."]}, {"from_charge": "0", "to_charge": "−1", "above_valence_edge_in_hse06_ev": {"mean": 5.93, "standard_deviation": 0.17, "sites": 6}, "below_conduction_edge_in_hse06_ev": {"mean": 1.56, "standard_deviation": 0.16, "sites": 6}, "above_valence_edge_by_site_in_hse06_ev": [6.14, 5.68, 5.82, 5.88, 6.02, 6.05]}, {"from_charge": "−1", "to_charge": "0", "above_valence_edge_in_hse06_ev": {"mean": 3.29, "standard_deviation": 0.19, "sites": 6}, "below_conduction_edge_in_hse06_ev": {"mean": 4.21, "standard_deviation": 0.19, "sites": 6}, "above_valence_edge_by_site_in_hse06_ev": [3.5, 3.0, 3.15, 3.29, 3.46, 3.33]}], "states_in_hse06": [{"charge": "+1", "sites_by_where_its_carriers_lie": {"on or beside the defect": 5, "some trapped elsewhere in the film": 1}, "sites_where_it_is_the_lowest_of_the_charges_tried_somewhere_in_the_gap": 6, "sites_by_unpaired_electrons": {"1": 6}, "sites_by_element_with_most_spin": {"O": 6}, "the_guests_spin_and_bonds_are_of": "the 5 of these sites with no carrier elsewhere", "spin_on_the_added_Ce_where_the_state_has_unpaired_electrons": {"mean": -0.01, "standard_deviation": 0.01, "sites": 5}, "bonds_of_the_added_Ce": {"O": {"mean_number": 5.8, "mean_length_angstrom": 2.32}}, "formation_energy_in_r2scan_ev": {"mean": -0.39, "standard_deviation": 0.25, "sites": 6}}, {"charge": "0", "sites_where_it_is_the_lowest_of_the_charges_tried_somewhere_in_the_gap": 6, "sites_by_unpaired_electrons": {"0": 6}, "bonds_of_the_added_Ce": {"O": {"mean_number": 5.2, "mean_length_angstrom": 2.26}}, "formation_energy_in_r2scan_ev": {"mean": -0.32, "standard_deviation": 0.52, "sites": 6}}, {"charge": "−1", "sites_by_where_its_carriers_lie": {"on or beside the defect": 6}, "sites_where_it_is_the_lowest_of_the_charges_tried_somewhere_in_the_gap": 6, "sites_by_unpaired_electrons": {"1": 6}, "sites_by_element_with_most_spin": {"Ce": 6}, "spin_on_the_added_Ce_where_the_state_has_unpaired_electrons": {"mean": 0.99, "standard_deviation": 0.0, "sites": 6}, "bonds_of_the_added_Ce": {"O": {"mean_number": 5.5, "mean_length_angstrom": 2.42}}, "formation_energy_in_r2scan_ev": {"mean": 3.76, "standard_deviation": 0.64, "sites": 6}}], "film": {"cells": 6, "atoms_in_a_cell": {"O": 72, "Si": 36}, "atoms_of_all_its_cells_by_number_of_bonds_in_r2scan": {"O": {"2": 432}, "Si": {"4": 216}}, "density_in_r2scan_rvv10_g_per_cm3": 2.26, "static_dielectric_constant_in_r2scan": 3.8, "electronic_dielectric_constant_in_r2scan": 2.14, "gap_in_hse06_ev": 7.49, "gap_in_r2scan_ev": 6.37, "cells_found_to_trap_one_hole_stably_with_nothing_added_in_hse06": "2 of 6", "cells_found_to_trap_one_electron_stably_with_nothing_added_in_hse06": "1 of 6"}, "notes_on_the_results": {"warnings": ["HSE06 often shares a hole between two O in silica, as at five of our six sites of Al there, where spin resonance finds it on one."]}, "run_times": ["a batch of r²SCAN relaxations in our DFT code, 83 runs (108 atoms): 15 to 8,417 s each on 16 vCPUs (AMD EPYC, Intel Xeon).", "a batch of r²SCAN single points in our DFT code, 6 runs (108 atoms): 9 to 12 s each on 16 vCPUs (AMD EPYC).", "a batch of HSE06 relaxations in our DFT code, 34 runs (108 atoms): 73 to 26,272 s each on 16 vCPUs (AMD EPYC).", "a batch of HSE06 single points in our DFT code, 12 runs (108 atoms): 28 to 10,191 s each on 16 vCPUs (AMD EPYC)."]}